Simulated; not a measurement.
{"formula": "IrCu4Zn", "space_group": "Cmmm", "property": "Mössbauer parameters", "of": {"nucleus": "193Ir"}, "method": {"name": "r²SCAN", "program": "dft", "known_error": "These runs use's own PAW data, which differ from the ground state's."}, "notes": ["Spin–orbit coupling is left out, which can move the gradients at and beside Ir. In our tests it moved some heavy elements' by next to nothing, and Bi's in Bi₂Se₃ by over half."], "values": {"sites": {"Ir": {"isomer_shift_mm_per_s": -0.68, "quadrupole_splitting_mm_per_s": -1.45, "Vzz_1e21_V_per_m2": -9.3, "asymmetry": 0.21, "Vzz_axis": "along b"}}}, "structure": {"cell": {"a": 3.698, "b": 10.914, "c": 3.646}, "sites": [["Ir", "2a", 0, 0, 0], ["Cu", "4i", 0, 0.328, 0], ["Cu", "4j", 0, 0.1704, 0.5], ["Zn", "2c", 0.5, 0, 0.5]], "relaxed_in": "r²SCAN", "starting_structure": "a calculated one from the Alexandria database"}, "ground_state": {"method": "r²SCAN", "program": "dft", "energy_above_hull_meV_per_atom": 44, "magnetic_order": "none"}, "notes_on_the_results": {"notes": ["The parameters are for atoms at rest. Velocities are for the γ ray of 73 keV. The splitting has the sign of eQVzz, for the ground level's tabulated quadrupole moment Q of +751 mb (Stone, IAEA, INDC(NDS)-0833, 2021).", "By Löwdin's projections in the DFT code, Ir's d orbitals hold 8.53 electrons, and dxy + dx²−y² − (dxz + dyz)/2 − dz² is −0.02, with z along the axis of Vzz. These counts move charge from anions to cations, so they compare only between sites with like neighbours, and to about 0.03 electron. A positive imbalance makes Vzz more positive, but uneven p orbitals, which aren't counted, often outweigh it.", "The isomer shift is against Ir metal, from the density at the nucleus by a straight line that is fitted to the measured shifts of 7 sites. So few sites make the known error itself unsure, and five of them are complex ions, which we calculated in salts of our own choice."]}, "run_times": {"this_property": ["r²SCAN single point with electric field gradients (6 atoms, 5,346 k-points): 59 s on 4 vCPUs (Intel Xeon).", "r²SCAN single point with electric field gradients on a coarser k-mesh as a check (6 atoms, 2,496 k-points): 30 s on 4 vCPUs (Intel Xeon).", "r²SCAN single point (6 atoms, 1,200 k-points): 29 s on 4 vCPUs (AMD EPYC).", "Together these used 7.9 vCPU-minutes."]}}